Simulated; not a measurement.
{"fragment": "CH3C(CH3)NH", "formula": "C3H7N", "face": "Al₃Ta(110)", "about": "Part of a network of reactions for the thermal atomic layer deposition of Al3Ta on itself. The slab was cut from the crystal at rev-vdW-DF2's lattice (a = 3.846, c = 8.550 Å), and is 8.1 Å thick, with its lowest 57% of atoms held and Al outermost. In rev-vdW-DF2 it had the lowest surface energy of 23 endings of 9 low-index faces that aren't polar, each in its smallest cell, at chemical potentials midway between those of the film's equilibria with its two neighbouring solids. In rev-vdW-DF2's tests of this slab with Cl, CO and an adatom, a finer k-mesh than the energies' moved an energy of adsorption by up to 0.01 eV (0.7%), a wider cell (where the site was the same) by 0.01 eV (0.6%), and more held layers by 0.04 eV (2.3%), where the percentages are of those energies' mean size.", "method": "Plane-wave PAW DFT. rev-vdW-DF2 made the structures and vibrations, from starts that learned potentials proposed, and r²SCAN+rVV10, optB88-vdW and RPBE are single points on those structures. optB88-vdW is close kin to rev-vdW-DF2, so their agreement shows little, and RPBE has no dispersion, so it binds large fragments too weakly. A star marks what is adsorbed. Each fragment is alone in its cell on a clean face, where a film that grows is crowded and rough. Energies are electronic, with no zero-point energy unless they say so. The slab is Al66Ta18, with its lowest 48 atoms held, in a cell of 1.40 nm² by 27.5 Å, with a dipole correction. Its k-mesh is 2×2 shifted for structures and 3×3 for energies, which are extrapolated from a Gaussian smearing of 0.2 eV. Each energy had a search for lower electronic states. rev-vdW-DF2's also tested for a magnet, and the other methods have spin only where it found one. Free molecules and solids were relaxed in rev-vdW-DF2 too, in cells and meshes of their own, and each method has one cutoff for them and the slab. Atoms count as bonded within 1.22 times the sum of their covalent radii plus 0.1 Å, and hollows of different stacking aren't told apart. Wavenumbers are with the slab held still, so by the reduced mass the stretch of a bond to one of its atoms is too low, by up to about half where that atom is much the lighter.", "search": "The learned potential PET-MAD relaxed 112 starts, which were made by docking it at random sites. It then tried 64 changes to the lowest. Another learned potential relaxed 144 more starts. DFT relaxed 5 of the proposed structures.", "known_errors": ["Against 9 binding energies of H, O and small molecules on Ru, Rh and Ir, derived from measurements, the mean absolute error was 0.33 eV (29% of the mean size) in rev-vdW-DF2, 0.49 (43%) in r²SCAN+rVV10, 0.33 (29%) in optB88-vdW and 0.29 (25%) in RPBE. In rev-vdW-DF2, all of them were too strong. RPBE's error is mostly that of NH₃ and two alkanes, which it binds too weakly or not at all. In rev-vdW-DF2, 7 differences between them of over 0.2 eV (0.61 on average) were 25% off, and 100% had the right sign. So rev-vdW-DF2 missed our pass mark (0.2 eV and 25%, with differences under 50% off and 85% right in sign). Trends between faces are barely tested. No measured case had a halogen, a precursor or a large ligand, or was on Mo or a compound.", "A random 75 early fragments were searched again, about three times as hard and from another seed. In rev-vdW-DF2 that found a state over 0.1 eV lower (3% of a mean formation energy) in 6 of them, by at most 0.8 eV. The larger ones among them had had about 50 to 65 starts on PET-MAD, where later ones have 112."], "adsorption_energy_eV": {"reaction": "CH3C(CH3)NH(g) → CH3C(CH3)NH*", "rev-vdW-DF2": -1.26, "r²SCAN+rVV10": -1.35, "optB88-vdW": -1.3, "RPBE": -0.65, "range": "0.70 eV, 61% of their mean size (0.09 eV without RPBE)", "signs": "agree"}, "formation_energy_eV": {"reaction": "3 CH4(g) + NH3(g) → CH3C(CH3)NH* + 4 H2(g)", "rev-vdW-DF2": 1.86, "r²SCAN+rVV10": 2.17, "optB88-vdW": 1.78, "RPBE": 2.83, "range": "1.05 eV, 49% of their mean size (0.39 eV without RPBE)", "signs": "agree"}, "desorption": {"about": "Whole, by detailed balance with an ideal gas, assuming that every collision sticks with no barrier, on 15 sites a nm². It may react sooner. The adsorbate's atoms vibrate harmonically on a rigid slab, with imaginary modes and those under 50 cm⁻¹ raised to that, which understates the entropy of what is loosely bound.", "°C": [200, 300, 400], "rev-vdW-DF2_zero_point_change_on_adsorbing_eV": 0.04, "free_energy_of_adsorption_at_10_Pa_eV": {"rev-vdW-DF2": [0.01, 0.26, 0.5], "r²SCAN+rVV10": [-0.08, 0.17, 0.42], "optB88-vdW": [-0.03, 0.22, 0.47], "RPBE": [0.62, 0.87, 1.12]}, "log10_rate_constant_per_s": {"rev-vdW-DF2": [4.1, 6.2, 7.7], "r²SCAN+rVV10": [3.2, 5.5, 7.1], "optB88-vdW": [3.7, 5.9, 7.4], "RPBE": [10.6, 11.7, 12.3], "range": [7.4, 6.2, 5.2], "range_without_RPBE": [0.9, 0.7, 0.6]}}, "in_rev-vdW-DF2": {"bonded": "N to 1 Al", "bonds_to_the_slab_Å": {"N10–Al(s)": [1.98]}, "own_bonds_Å": {"C1–C5": 1.49, "C5–C6": 1.49, "C5–N10": 1.3}, "bader_charge_e": -0.19, "bader_charges_e": {"C1": 0.02, "C5": 0.63, "C6": -0.01, "N10": -1.37}, "work_function_eV": {"clean": 4.01, "with_it": 3.05}, "largest_move_of_a_slab_atom_Å": 0.13, "wavenumbers_cm-1": "32 51 63 120 136 146 195 222 405 466 582 773 815 933 958 1044 1055 1152 1335 1351 1367 1407 1417 1420 1443 1575 2879 2923 2931 2981 3031 3039 3330", "poses_and_their_eV_above_it_on_the_structures_mesh": [["N to 1 Al", 0.0], ["C to 1 Al; N to 1 Al and 1 Ta", 0.06], ["C to 1 Ta; N to 2 Al", 0.21], ["C to 1 Al; N to 2 Al", 0.23]], "structure_Å": "C1 0.00 0.00 4.52; H2 0.79 -0.57 5.03; H3 0.28 1.06 4.50; H4 -0.92 -0.13 5.12; C5 -0.21 -0.55 3.14; C6 -0.61 -1.97 2.98; H7 0.12 -2.50 2.35; H8 -0.70 -2.49 3.95; H9 -1.57 -2.04 2.44; N10 -0.04 0.18 2.08; H11 0.20 1.16 2.27; Al(s) -0.16 -0.17 0.13"}, "run_times": ["a search for a fragment's poses with the learned potential PET-MAD (95 atoms): 516 s on 16 vCPUs (AMD EPYC).", "relaxations with a learned potential, and not DFT (95 atoms): 32 s on one shared H100.", "rev-vdW-DF2 relaxation of a slab, 6 runs (84 to 95 atoms): 35 to 599 s each on 16 vCPUs (AMD EPYC, Intel Xeon).", "rev-vdW-DF2 single point on a slab, with a search for lower electronic states, 4 runs (84 to 95 atoms): 17 to 365 s each on 16 vCPUs (AMD EPYC, Intel Xeon).", "r²SCAN+rVV10 single point on a slab, with a search for lower electronic states, 2 runs (84 to 95 atoms): 101 to 641 s each on 16 vCPUs (AMD EPYC, Intel Xeon).", "optB88-vdW single point on a slab, with a search for lower electronic states, 2 runs (84 to 95 atoms): 38 to 143 s each on 16 vCPUs (AMD EPYC, Intel Xeon).", "RPBE single point on a slab, with a search for lower electronic states, 2 runs (84 to 95 atoms): 43 to 123 s each on 16 vCPUs (AMD EPYC, Intel Xeon).", "rev-vdW-DF2 force constants of an adsorbate by finite differences in the DFT code, 2 runs (95 atoms): 524 to 578 s each on 16 vCPUs (AMD EPYC)."]}